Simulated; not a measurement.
{"formula": "Na4WO5", "space_group": "P-1", "property": "dielectric response", "method": {"name": "r²SCAN perturbation theory, at 0 K", "program": "our DFT code", "known_error": "In our tests against measurements, in r²SCAN, electronic permittivities under 5, in transition metals' compounds, were typically 10% off (4 crystals), and static ones under 20 were 4% off (85, mostly measured at room temperature)."}, "notes": ["The indices and the reflectance, at normal incidence, hold well below the gap and above the vibrations, and the polarisability is by Clausius and Mossotti's relation. A single permittivity is a mean over directions, and the single index and the reflectance follow from the mean electronic permittivity. The principal indices are listed lowest first, and the birefringence is their spread.", "Tensors have x along a and y in the plane of a and b, and a Born tensor is that of the atom at its site's listed position, with a row for each direction of the field. An element's sites are numbered in the structure's order.", "The listed frequencies are harmonic, at Γ and transverse, with each degenerate set given once. Stability away from Γ wasn't calculated.", "The values leave out spin–orbit coupling.", "The remaining notes are on the crystal's structure and ground state.", "In a wide-gap oxide of Ti, V, Nb, Ta, Mo or W, the gap in r²SCAN is typically 0 to 15% below the measured edge of absorption, by our tests."], "values": {"static_permittivity": 12.1, "electronic_permittivity": 3.18, "ionic_permittivity": 8.96, "refractive_index": 1.78, "principal_refractive_indices": [1.725, 1.811, 1.814], "birefringence": 0.089, "reflectance_below_the_gap": 0.079, "electronic_polarisability_Å3_per_formula_unit": 11.9, "static_permittivity_tensor": [[10.5, -1.7, 0.2], [-1.7, 11.5, -2.1], [0.2, -2.1, 14.4]], "electronic_permittivity_tensor": [[3.2, 0.13, 0.03], [0.13, 3.07, -0.06], [0.03, -0.06, 3.27]], "born_charges_e": [{"site": "Na1", "mean": 0.92, "tensor": [[1.43, -0.17, -0.06], [-0.01, 0.59, -0.06], [-0.01, -0.08, 0.76]]}, {"site": "Na2", "mean": 1.15, "tensor": [[0.79, -0.06, 0.27], [-0.07, 1.32, 0.08], [0.28, 0.13, 1.32]]}, {"site": "Na3", "mean": 1.06, "tensor": [[0.99, 0.09, 0], [-0.02, 1.41, 0.18], [0.05, 0.08, 0.78]]}, {"site": "Na4", "mean": 1.01, "tensor": [[1.17, 0, 0.01], [-0.01, 0.62, -0.2], [0, -0.17, 1.24]]}, {"site": "Na5", "mean": 1.18, "tensor": [[1.11, 0.02, -0.12], [0.05, 1.37, 0.1], [-0.19, 0.15, 1.06]]}, {"site": "W", "mean": 5.64, "tensor": [[5.66, 0.53, 0.11], [0.56, 5.13, -0.31], [0.13, -0.35, 6.15]]}, {"site": "O1", "mean": -2.01, "tensor": [[-2.66, -0.98, -0.35], [-0.92, -1.91, -0.16], [-0.38, -0.22, -1.46]]}, {"site": "O2", "mean": -1.87, "tensor": [[-1.56, 0.73, -0.51], [0.69, -2.36, 0.74], [-0.58, 0.89, -1.69]]}, {"site": "O3", "mean": -2.0, "tensor": [[-2.73, -1.09, -0.21], [-0.98, -1.94, -0.17], [-0.18, -0.08, -1.34]]}, {"site": "O4", "mean": -1.94, "tensor": [[-1.62, 0.36, 0.78], [0.25, -1.43, -0.54], [0.89, -0.76, -2.78]]}, {"site": "O5", "mean": -2.1, "tensor": [[-1.47, 0.46, 0.18], [0.42, -1.84, 0.37], [0.11, 0.44, -3.0]]}], "infrared_active_frequencies_cm-1": [71, 101, 160, 166, 179, 201, 205, 221, 228, 238, 245, 249, 264, 285, 297, 302, 315, 331, 352, 361, 374, 387, 421, 462, 484, 516, 562, 616, 667, 774], "permittivity_that_each_adds": [2.21, 1.29, 0.35, 0.03, 0.11, 0.19, 0.06, 0.22, 0.06, 0.04, 0.17, 0.13, 0.53, 0.21, 0.09, 0.13, 0.23, 0.03, 0.32, 0.49, 0.14, 0.39, 0.55, 0.01, 0.01, 0.22, 0.43, 0.08, 0.21, 0.03], "other_optical_frequencies_cm-1": [57, 119, 133, 173, 176, 189, 207, 212, 228, 246, 251, 278, 286, 292, 306, 329, 351, 375, 430, 447, 482, 487, 533, 546, 645, 660, 791], "highest_polar_longitudinal_frequency_cm-1": 796}, "structure": {"cell": {"a": 5.635, "b": 5.657, "c": 8.425, "alpha": 101.3, "beta": 109.23, "gamma": 102.13}, "sites": [["Na", "1a", 0, 0, 0], ["Na", "1g", 0, 0.5, 0.5], ["Na", "2i", 0.1947, 0.4873, 0.9042], ["Na", "2i", 0.1977, 0.0019, 0.3974], ["Na", "2i", 0.378, 0.49, 0.2918], ["W", "2i", 0.3974, 0.9978, 0.793], ["O", "2i", 0.0642, 0.7796, 0.7585], ["O", "2i", 0.2402, 0.2107, 0.6841], ["O", "2i", 0.2602, 0.7864, 0.1563], ["O", "2i", 0.4076, 0.7802, 0.5995], ["O", "2i", 0.4222, 0.1923, 0.0363]], "relaxed_in": "r²SCAN", "starting_structure": "a calculated one from the Materials Project"}, "ground_state": {"method": "r²SCAN", "program": "our DFT code", "energy_above_hull_meV_per_atom": 0, "magnetic_order": "none"}, "notes_on_the_results": {"notes": ["Of the 8.96 that the ions add to the mean permittivity, 2.21 comes from the vibration at 71 cm⁻¹ (kinetic energy 93% Na) and 1.29 from that at 101 cm⁻¹ (88% Na). The polar vibrations' mean frequency, weighted by what each adds and taken over inverse squares, is 119 cm⁻¹.", "The lowest optical vibration's kinetic energy is 79% W and 12% Na, and the highest one's 98% O.", "The structure's symmetry forbids piezoelectricity.", "The remaining notes are on the crystal's structure and ground state.", "An estimate puts this formula's other structure higher. It rests on a stored DFT result in VASP's r²SCAN+rVV10, shifted by a fit to the scale of our DFT code's r²SCAN. Only the shift depends on a structure that a learned potential relaxed."]}, "run_times": {"this_property": ["Our DFT code, r²SCAN DFPT Γ-point phonons, permittivity and Born charges with their ground state (20 atoms, 48 k-points, further k-points of its own for the field's response): 28 s on 16 vCPUs (AMD EPYC)."]}}